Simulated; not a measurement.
{"formula": "Ca2CuAu4Ga3", "space_group": "P-4m2", "property": "optical response and colour of a metal", "method": {"name": "r²SCAN", "program": "dft", "known_error": "In our tests on 21 metals, its reflectance near 633 nm missed the measured one by 4 percentage points in the median, but by 19 to 28 in copper, TiN and AuAl₂, and in an earlier test by 38 in VN."}, "notes": ["The spectrum is that of independent particles, without local fields or spin–orbit coupling. The free electrons' damping isn't calculated, but taken as 0.1 eV. The transitions between bands are smeared by 0.1 eV, and their lifetimes, which would smooth peaks and dips, are left out.", "A reflectance is a flat surface's at normal incidence, and the colour is that of its mirror reflection in daylight. They and ε are means over polarisations. The film is free-standing and has that mean ε, and the sunlight is AM1.5G. The sphere is far smaller than the wavelength, and a value for a range is a mean over photon energy.", "r²SCAN puts the filled d bands of Au too high, so any transitions from them begin too low, in a true metal by some tenths of an eV.", "The lowest plasmon is taken as the first energy at which ε₁ rises through zero with an ε₂ under 2, or under 5 if that zero is sharp. The strongest peak of energy loss can lie far higher. Over 8 eV ε₁ often grazes zero, so the plasmon can be many eV wide, and another zero could have counted. Its energy hasn't been tested against measurement."], "values": {"unscreened_plasma_energy_of_free_electrons_eV": 5.61, "least_unscreened_plasma_energy_over_polarisations_eV": 4.72, "polarisation_of_plasmon_and_onset": "across c", "lowest_plasmon_eV": 11.17, "interband_onset_eV": null, "reflectance_percent": {"450 nm": 62, "550 nm": 68, "633 nm": 71, "650 nm": 71}, "permittivity_at_633_nm": {"ε1": -14, "ε2": 14}, "interband_ε2": {"0.5 eV": 67, "0.75 eV": 38, "1 eV": 30, "1.25 eV": 26, "1.5 eV": 23, "2 eV": 13, "3 eV": 5.8, "5 eV": 6.1}, "plasmonic_quality_−ε1/ε2_at_633_nm": 0.99, "colour_CIELAB": {"L*": 86, "a*": -1, "b*": 5, "C*": 5}, "sunlight_absorbed_by_an_opaque_piece_percent": 28, "daylight_through_a_10_nm_film_percent": 32, "width_of_hyperbolic_range_eV": 0.0, "absorption_of_a_small_sphere_in_water_um2_per_um3": {"400 to 700 nm": 25, "700 to 1350 nm": 4.2}, "mean_interband_ε2_from_800_to_2500_nm": 33}, "structure": {"cell": {"a": 4.371, "c": 10.462}, "sites": [["Ca", "2g", 0, 0.5, 0.2464], ["Cu", "1a", 0, 0, 0], ["Au", "1c", 0.5, 0.5, 0.5], ["Au", "1d", 0, 0, 0.5], ["Au", "2g", 0, 0.5, 0.8696], ["Ga", "1b", 0.5, 0.5, 0], ["Ga", "2g", 0, 0.5, 0.6316]], "relaxed_in": "r²SCAN", "starting_structure": "a calculated one from the Alexandria database"}, "ground_state": {"method": "r²SCAN", "program": "dft", "energy_above_hull_meV_per_atom": 39, "magnetic_order": "none"}, "notes_on_the_results": {"notes": ["The free electrons' plasma energy is 5.61 eV (6.0 across c and 4.7 along c). The plasmon is given for light polarised across c, where the crystal conducts best. That polarisation's ε₁ first rises through zero at 4.77 eV, but with an ε₂ of 5.5 that is too damped to count as a plasmon. The lowest zero that is sharp, or has little loss, is the plasmon at 11.17 eV.", "Up to 8 eV, the mean ε₂ of the transitions between bands has a local peak of 6.1 at 5.2 eV. For light polarised across c, the ε₂ of the transitions between bands is already over 1 at 0.3 eV, the lowest energy that is looked at, so no onset is given. A clear window, in which it stays under 1 just above the plasmon, is looked for only where the plasmon lies under 5 eV.", "At 633 nm, by axis, ε is −11 + 15i across c and −20 + 11i along c. Depending on the polarisation, it reflects 66% across c and 81% along c, a contrast of 15 points.", "Between 0.5 and 5 eV, a small sphere of it in water absorbs with its most prominent peak at 3.55 eV, where its cross-section for each volume is 74 μm² per μm³ and ε is −2.7 + 4.7i for the polarisation that absorbs most. The sphere's plasmon needs ε₁ near −3.5 and a small ε₂.", "From 3.85 eV to 4.77 eV, ε₁ is negative for one polarisation and positive for another. But to count as hyperbolic it has to be larger in size than ε₂ in both, and no such range is 0.05 eV wide. Within that stretch it comes nearest at 4.08 eV, where ε is −0.42 + 4.6i across c and 0.20 + 5.6i along c."]}, "run_times": {"this_property": ["r²SCAN single point with independent-particle optics (10 atoms, 294 k-points, 147-point k-mesh for the optics, 149 bands, k·p interpolation between the k-points): 78 s on 4 vCPUs (AMD EPYC)."]}}